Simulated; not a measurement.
{"formula": "Mn7SiO12", "space_group": "I4_1/acd", "property": "the elastic constants, and the bulk, shear and Young's moduli", "method": {"name": "small strains, starting from the crystal as relaxed in r²SCAN+D3", "program": "our DFT code", "run_in": "r²SCAN+D3", "as_run": ["Our DFT code strained the relaxed crystal, in r²SCAN+D3."], "in_general": "The cell is strained slightly along each independent direction, its atoms are relaxed, and the elastic constants are read from the stresses, in the ground state's own method and magnetic order. The moduli are Hill's means for a dense polycrystal at 0 K. They say how a perfect crystal gives at first, and nothing of when it yields or breaks. Our DFT code, VASP or ABINIT gives the forces and stresses, and our own scripts fit the constants to them. Outside our DFT code they also relax the atoms, and they correct VASP's stress for its cutoff."}, "notes": ["Our DFT code strained the relaxed crystal, in r²SCAN+D3."], "caution": "Some of these results are doubtful; see the notes after them.", "values": {"bulk_modulus_in_GPa": null, "shear_modulus_in_GPa": null, "Young's_modulus_in_GPa": null}, "structure": {"origin_choice": 2, "cell": {"a": 9.466, "c": 18.697}, "sites": [["Mn", "8b", 0, 0.25, 0.125], ["Mn", "16c", 0, 0, 0], ["Mn", "16e", 0.0333, 0, 0.25], ["Mn", "16f", 0.232, 0.482, 0.125], ["Si", "8a", 0, 0.25, 0.375], ["O", "32g", 0.0732, 0.1304, 0.9245], ["O", "32g", 0.1025, 0.1021, 0.6942], ["O", "32g", 0.1453, 0.0725, 0.0567]], "relaxed_in": "r²SCAN+D3", "starting_structure": "a measured one from the Crystallography Open Database"}, "notes_on_the_results": {"notes": ["Stiffness: a strain of about 1% moves atoms by up to 0.07 Å, which gains up to 4 meV per atom, so the crystal is unstable or nearly so, and there are no reliable elastic constants.", "A linear fit to the stresses all the same gives, in GPa, C₁₁ = 335, C₁₂ = 186, C₁₃ = 177, C₃₃ = 341, C₄₄ = 75.9, C₆₆ = 28.7 (atoms relaxed under strains of about 1%, x along a and y in the plane of a and b). Hill's mean of those gives a bulk modulus of 232 GPa and a shear modulus of 62.5 GPa. These numbers may be far off, and don't count as results."], "on_the_method": {"caveats": ["D3's coefficients change steeply with this crystal's size, which may have given it a false cell, energy, modulus or magnetic order."]}}, "run_times": {"this_calculation": ["Our DFT code, r²SCAN+D3 relaxation in a fixed cell for the elastic constants, 4 runs (80 atoms, 5×5×5 k-mesh, spin-polarised): from 15 min (5 steps) to 2.7 h (19 steps) on 16 vCPUs, summing to 6.7 h.", "Our DFT code, r²SCAN+D3 relaxation in a fixed cell for the elastic constants, unconverged (80 atoms, 5×5×5 k-mesh, spin-polarised, 30 steps): 5.1 h on 16 vCPUs (Intel Xeon).", "Our DFT code, r²SCAN+D3 single point for the elastic constants, 2 runs (80 atoms, 5×5×5 k-mesh, spin-polarised): 5.5 to 23 min each on 16 vCPUs (AMD EPYC).", "Together these used 196 vCPU-hours."]}}